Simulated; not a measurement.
{"formula": "Tl2OsO2F4", "space_group": "C2/m", "property": "orbital make-up of the electronic states", "method": {"name": "r²SCAN, with Löwdin's projections of the states", "program": "our DFT code", "known_error": "In our tests on 61 crystals, our DFT code and VASP agreed within 0.05 eV on a centre and 1 point on a share nine times in ten, but another choice of orbitals often changes a share by 10 to 60% of itself, and typically moves a centre by 0.1 eV, or by 0.3 for an early metal's d and 0.7 for a metal's p."}, "notes": ["Our DFT code projects the states on free atoms' orbitals, made orthogonal by Löwdin's method, and our own script averages over energy, so counts and shares are approximate.", "A shell's centre is the mean energy of the middle 80% of its filled states, over all its element's atoms, and its marks are the means around their 10% and 90% points. Its count includes its share of the bonds, so a formally empty shell has one too.", "What a shell has below the lowest energy that is counted, as in the 2s bands of N, O and F, is left out, so its count can be short.", "Energies are from the valence-band top, and states are counted down to −12 eV, or −17 for Tl 6s. A shell may have gaps between its marks, so its centre is a mean and needn't be a level. Weight in a distant band can pull a mark far out, and the centre too.", "The shares of the highest filled and the lowest empty state are means over any states that are degenerate with them. Those within 0.3 eV can differ, since a flatter band nearby can outweigh that state.", "The rest of the states lies in shells that aren't named, such as most elements' outer s, or in no orbital, as between the atoms. Most metals' empty p shells aren't projected on, so their neighbours' counts and shares take in part of that weight.", "These states are calculated without spin–orbit coupling, which would split Os 5d and Tl 6p.", "The remaining notes are on the crystal's structure and ground state.", "The gap in r²SCAN is typically 20 to 30% too narrow, by our tests."], "structure": {"cell": {"a": 10.118, "b": 6.089, "c": 4.769, "beta": 91.31}, "sites": [["Tl", "4i", 0.3358, 0, 0.6959], ["Os", "2a", 0, 0, 0], ["O", "4i", 0.1348, 0, 0.2327], ["F", "8j", 0.0841, 0.2411, 0.789]], "relaxed_in": "r²SCAN", "starting_structure": "a calculated one from the Alexandria database"}, "values": {"filled_shells": {"Tl 6s": {"electrons_per_atom": 1.9, "centre_eV": -3.03, "lower_mark_eV": -6.0, "upper_mark_eV": -1.7}, "Tl 6p": {"electrons_per_atom": 0.4, "centre_eV": -4.52, "lower_mark_eV": -6.8, "upper_mark_eV": -2.3}, "Os 5d": {"electrons_per_atom": 5.1, "centre_eV": -4.71, "lower_mark_eV": -6.9, "upper_mark_eV": -0.1}, "O 2p": {"electrons_per_atom": 4.6, "centre_eV": -3.62, "lower_mark_eV": -6.6, "upper_mark_eV": -2.0}, "F 2p": {"electrons_per_atom": 5.6, "centre_eV": -4.42, "lower_mark_eV": -6.6, "upper_mark_eV": -2.7}}, "shares_within_0.3_eV_of_the_valence_band_top_percent": {"Os 5d": 65, "F 2p": 31, "Tl 6p": 1, "Tl 6s": 1, "the rest": 1}, "shares_within_0.3_eV_of_the_conduction_band_bottom_percent": {"Os 5d": 49, "O 2p": 37, "Tl 6p": 9, "F 2p": 3, "the rest": 1}, "shares_of_the_highest_filled_state_percent": {"Os 5d": 62, "F 2p": 34, "Tl 6s": 2, "Tl 6p": 1, "the rest": 1}, "shares_of_the_lowest_empty_state_percent": {"Os 5d": 50, "O 2p": 31, "Tl 6p": 15, "F 2p": 3, "the rest": 1}}, "ground_state": {"method": "r²SCAN", "program": "our DFT code", "energy_above_hull_meV_per_atom": 18, "magnetic_order": "none"}, "run_times": {"this_property": ["Our DFT code, r²SCAN single point with density of states (9 atoms, 150 k-points, 1,452-point k-mesh for the density of states): 14 s on 16 vCPUs (Intel Xeon)."]}}